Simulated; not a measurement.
{"formula": "C4N5S3", "space_group": "P-1", "property": "effective masses", "method": {"name": "r²SCAN+rVV10 without spin–orbit coupling or phonons, as the bare bands' conductivity masses, averaged over each edge's carriers at 300 K", "program": "The DFT code and BoltzTraP2 26.3.1"}, "notes": ["A carrier's mass is the harmonic mean over directions.", "The distance to the next band is the least at one k-point, among the states within 0.1 eV of the edge.", "The moments are held in their order, which a real crystal may have lost at 300 K. Another order, even of nearly the same energy, can halve or double a heavy mass.", "The remaining notes are on the crystal's structure and ground state.", "A real form can lie above another if it is made at high pressure or temperature. DFT can also misrank two forms, as r²SCAN puts rutile above anatase, and hcp Co above bcc.", "r²SCAN+rVV10 can choose the wrong magnetic order, or give one to a crystal that really has none."], "caution": "Some of these results are doubtful; see the notes after them.", "values": {"electron_mass_mₑ": 5.7, "electron_masses_by_direction_mₑ": {"at 5° from a": 2.9, "at 9° from b": 6.5, "normal to the ab plane": 38}, "electron_density_of_states_mass_mₑ": 6.7, "effective_density_of_conduction_states_at_300_K_per_cm3": 4.3e+20, "distance_to_the_next_conduction_band_of_its_spin_eV": 0.0, "hole_mass_mₑ": 5.0, "hole_masses_by_direction_mₑ": {"at 4° from [110]": 2.2, "at 27° from [1−11]": 11, "at 9° from [10−1]": 18}, "hole_density_of_states_mass_mₑ": 6.9, "effective_density_of_valence_states_at_300_K_per_cm3": 4.5e+20, "distance_to_the_next_valence_band_of_its_spin_eV": 0.02}, "structure": {"cell": {"a": 4.275, "b": 8.328, "c": 9.695, "alpha": 70.96, "beta": 88.53, "gamma": 86.51}, "sites": [["C", "2i", 0.0502, 0.0139, 0.2849], ["C", "2i", 0.0765, 0.8607, 0.8461], ["C", "2i", 0.1928, 0.3384, 0.199], ["C", "2i", 0.3138, 0.2138, 0.3311], ["N", "2i", 0.0021, 0.6963, 0.8898], ["N", "2i", 0.0479, 0.1418, 0.6925], ["N", "2i", 0.2473, 0.0522, 0.3745], ["N", "2i", 0.2713, 0.9246, 0.9179], ["N", "2i", 0.4595, 0.504, 0.6828], ["S", "2i", 0.2802, 0.1266, 0.826], ["S", "2i", 0.3289, 0.5378, 0.1708], ["S", "2i", 0.4479, 0.7001, 0.5731]], "relaxed_in": "r²SCAN+rVV10", "starting_structure": "a measured one from the Crystallography Open Database"}, "ground_state": {"method": "r²SCAN+rVV10", "program": "dft", "energy_above_hull_meV_per_atom": 361, "magnetic_order": "antiferromagnetic"}, "notes_on_the_results": {"notes": ["The gap of these bands, 0.55 eV, is well under HSE06's, 1.18, so their edges may be other states than the real ones, or have other shapes.", "The magnetic cell is twice as large as the crystal's primitive cell. That folds the bands, so the next band can be the same one, brought from another wavevector.", "The remaining notes are on the crystal's structure and ground state.", "Another structure of this formula, in space group P2_1/c, made of separate C₄N₅S₃ molecules whose atoms are bonded differently, lies 63 meV per atom below the crystal.", "Where a spin is spread over several atoms, as here, the gap in r²SCAN+rVV10 was typically about half of HSE06's in our tests."], "on_the_method": {"known_error": "We have no test on magnets or on crystals of molecules or on bands as narrow as its electrons' and holes', whose masses depend strongly on the functional, and whose real carriers often hop as small polarons."}}, "run_times": {"this_property": ["r²SCAN+rVV10 single point with band energies, 6 runs (48 atoms, 80 k-points, spin-polarised): from 30 s (bands at 1 k-point) to 3.1 min (bands at 320 k-points) on 16 vCPUs (AMD EPYC), summing to 11 min.", "BoltzTraP2, band interpolation and Boltzmann transport (48 atoms, 8 bands, 419 irreducible k-points): 7 s on 4 vCPUs (AMD EPYC).", "Together these used 2.8 vCPU-hours."]}}